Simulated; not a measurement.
{"subject": "Diffusion of one Sn adatom on TiN(111), with a full layer of F in the places of the next N", "series": ["Adatoms on TiN(111), with a full layer of F in the places of the next N, in which the adatom changes"], "substrate": "The cell has Ti₄₈F₁₂N₃₆O₁₂ and one adatom, in 10.35 × 10.35 Å at 120°, and is 24.9 Å high. The slab was cut from the bulk crystal, with 7 atomic layers, of which 4 are Ti. The lowest 3 are held at the bulk's places. A held layer of O covers its back. Its lattice constants are r²SCAN+rVV10's. The full, ordered layer is an idealised ending. The clean slab was relaxed in each semilocal method, also from one random shake, which found nothing lower by over 0.02 eV.", "method": {"r²SCAN+rVV10": "Plane-wave PAW in the DFT code, with a cutoff of 570 eV (the middle of a smooth one), 3 × 3 k-points centred on Γ, Gaussian smearing of 0.15 eV extrapolated to zero, and a dipole correction. Spin is collinear, with a free moment. Each site and saddle is converged to 0.03 eV/Å on DFT's own forces, and each saddle's DFT curvature along its path is negative or nearly zero, unless a doubt says otherwise. Forces had an SCF tolerance of 1e-6 eV an atom, which is looser than the default. Each energy had the default, and the program's search for lower electronic states.", "rev-vdW-DF2": "Converged in the same way in the same cell, with a cutoff of 510 eV. r²SCAN+rVV10's points didn't give its barriers, so it had a search of its own, from those paths.", "RPBE": "Converged in the same way in the same cell, with a cutoff of 510 eV. r²SCAN+rVV10's points didn't give its barriers, so it had a search of its own, from those paths.", "search": "The learned potential PET-MAD-S v1.6.0 and then PET-OMAD-S v1.0.0, corrected to this case's 126 r²SCAN+rVV10 points, proposed the structures. From 6 unlike places it found 3 sites and traced 5 paths between sites. Exchange with the surface's atoms isn't covered. Every energy here is DFT's, but which sites a saddle joins, and the stability of each point in other directions, rest on that corrected potential. Two uncorrected potentials also relaxed starts on and between the surface's caps. DFT tried 3 proposals of theirs, which gave no site under the lowest until then.", "left_out": "The energies have no zero-point or thermal part, and no spin–orbit coupling. The cell is neutral, and the surface has no defects but those named."}, "known_errors": ["Against 87 measured barriers on flat faces, mostly of metals, r²SCAN+rVV10's median error is 26% (0.08 eV), more often too high than too low, which misses our mark of 20%. Between cases that share an adatom or a substrate and differ by over 0.1 eV, it has the right order in 169 of 186 pairs, with a mean error of 47% of the mean difference. The measurements have errors too, and those of different laboratories sometimes differ severalfold. Only 9 of them aren't on metals (Ge(001), Si(001), TiO2(110), graphene), and there the median error is 31% (0.09 eV), or 26% in PBEsol.", "Against 26 measured adsorption energies of metal atoms, nearly all on metals, r²SCAN+rVV10's median error is 26% (0.53 eV; always guessing the measured median gives 15%), and it binds too strongly in 21. That misses our mark of 10%.", "A harder search from other starts, begun on another potential, was made for 19 random cases of this sort (4 slower ones, on the less symmetric faces above all, had not ended, and may do worse). It changed 1 of 18 barriers by over 0.03 eV (+0.12 eV), and 3 more had a value in only one of the searches. Rearranged structures are only met by chance, and it met one over 0.1 eV below the usual search's lowest in 4 of those cases. In one its lowest site was 0.1 eV (3%) lower.", "Thicker or wider slabs of this sort weren't tried with an adatom."], "meanings": "An adsorption energy is from the clean slab and the free atom, and is negative where the atom binds. A barrier for hopping is the highest saddle on the lowest route that was found from the adatom's lowest site to a copy of it, less that site's energy. A structure counts as rearranged, and not as a site, if an atom of the slab has left its place, or if the adatom lies over 2 Å below where it would touch the slab from above (by covalent radii). The capping F isn't counted in that height, so a site may lie between the caps or under them. At a site no such F has come off the slab.", "doubts": ["Some of these results are doubtful; see the notes after them."], "energies_eV": {"barrier for hopping, in the easiest direction": {"r²SCAN+rVV10": 0.578, "rev-vdW-DF2": 0.508}, "adsorption energy": {"r²SCAN+rVV10": -0.691, "rev-vdW-DF2": -0.636, "RPBE": -0.126}, "adsorption energy in the rearranged structure": {"r²SCAN+rVV10": -1.039}}, "not_found": ["RPBE has no barrier for hopping in the easiest direction, as it didn't converge on the starting site."], "agreement_between_methods": ["The barrier for hopping spans 0.070 eV among these 2 methods, or 13% of their mean size.", "The adsorption energy spans 0.565 eV among these 3 methods, or 117% of their mean size.", "They agree on the sign of each energy that more than one of them gives."], "routes_in_r²SCAN+rVV10": {"barrier for hopping, in the easiest direction": "Routes of this height span the whole plane. On the corrected potential one of them has 3 moves, of 1.8, 1.4 and 1.4 Å, and advances by (-2.6, 1.5) Å."}, "sites_and_saddles_in_r²SCAN+rVV10": {"lowest site": {"nearest_neighbours_A": "1 F at 2.13, 1 Ti at 2.77, 2 F at 2.93, 1 Ti at 3.19, 1 Ti at 3.20", "height_over_the_clean_slab's_outermost_atom_A": 1.39, "most_displaced_atom_of_the_slab": "F, by 1.34 Å, with its neighbours 1 Sn at 2.13, 2 Ti at 2.15 Å", "adatom's_Bader_charge_e": 0.33, "adatom's_Hirshfeld_moment_muB": 0.18, "cell's_moment_muB": 0.25, "change_in_the_work_function_eV": -0.09, "atoms_around_the_adatom_A": "Sn 0.00 0.00 0.00; F -0.98 1.68 -0.87; Ti 0.47 -0.83 -2.60; F 2.36 -1.00 -1.41; F -0.33 -2.55 -1.42; Ti 0.44 1.98 -2.46; Ti -1.95 0.61 -2.46; F 2.29 2.18 -1.36; F -3.04 -0.90 -1.36; N 1.36 0.62 -3.72; N -1.23 -0.87 -3.72; F -0.31 3.80 -1.45; F -3.15 2.16 -1.45; Ti 3.08 0.62 -2.63; Ti -2.10 -2.36 -2.63"}, "saddle of the hop": {"energy_over_the_lowest_site_eV": 0.578, "nearest_neighbours_A": "1 F at 2.31, 1 F at 3.27, 1 F at 3.33, 1 Ti at 3.47, 1 F at 3.73, 1 F at 3.81, 1 Ti at 3.97", "height_over_the_clean_slab's_outermost_atom_A": 2.17, "most_displaced_atom_of_the_slab": "F, by 0.65 Å", "adatom's_Bader_charge_e": 0.28, "adatom's_Hirshfeld_moment_muB": 1.48, "cell's_moment_muB": 2.11, "change_in_the_work_function_eV": -0.18, "adatom's_rough_share_of_the_motion_along_the_path": 0.24, "atoms_around_the_adatom_A": "Sn 0.00 0.00 0.00; F -0.76 1.12 -1.87; F 2.25 -0.92 -2.18; F -0.46 -2.44 -2.23; Ti 0.42 -0.81 -3.35; F 2.16 2.17 -2.14; F -3.03 -0.84 -2.14; Ti 0.41 2.06 -3.38; Ti -2.13 0.64 -3.39"}, "other site 1": {"energy_over_the_lowest_site_eV": 0.301, "nearest_neighbours_A": "1 F at 2.49, 3 F at 3.92, 3 F at 3.93", "height_over_the_clean_slab's_outermost_atom_A": 2.55, "most_displaced_atom_of_the_slab": "F, by 0.06 Å", "adatom's_Bader_charge_e": 0.18, "adatom's_Hirshfeld_moment_muB": 1.68, "cell's_moment_muB": 1.91, "change_in_the_work_function_eV": -0.12, "atoms_around_the_adatom_A": "Sn 0.00 0.00 0.00; F 0.01 0.00 -2.49; F -2.57 1.49 -2.55; F -2.57 -1.50 -2.55; F 0.01 2.98 -2.55; F 0.01 -2.99 -2.55; F 2.59 1.49 -2.55; F 2.59 -1.49 -2.55; Ti -1.73 0.00 -3.81; Ti 0.88 1.50 -3.81; Ti 0.88 -1.51 -3.81"}, "rearranged structure": {"energy_over_the_lowest_site_eV": -0.348, "nearest_neighbours_A": "1 F at 2.07, 2 Ti at 2.95, 2 F at 3.02, 1 Ti at 3.08", "height_over_the_clean_slab's_outermost_atom_A": 1.33, "most_displaced_atom_of_the_slab": "F, by 1.95 Å, with its neighbours 1 Ti at 2.06, 1 Sn at 2.07 Å", "adatom's_Bader_charge_e": 0.3, "adatom's_Hirshfeld_moment_muB": 0.44, "cell's_moment_muB": 0.57, "change_in_the_work_function_eV": 0.13, "atoms_around_the_adatom_A": "Sn 0.00 0.00 0.00; F 1.03 -1.78 -0.23; Ti -1.46 -0.40 -2.53; Ti 1.08 1.06 -2.53; F -2.43 1.17 -1.36; F 0.21 2.69 -1.36; Ti 1.03 -1.78 -2.29; F -2.45 -1.94 -1.35; F 2.91 1.15 -1.35; N -0.64 1.10 -3.64; F 0.12 -3.61 -1.39; F 3.07 -1.91 -1.39; Ti -1.54 2.66 -2.59; N 1.95 -0.42 -3.62; N -0.61 -1.89 -3.62"}}, "in_the_other_searches": {"rev-vdW-DF2": {"lowest site": {"nearest_neighbours_A": "1 F at 2.16, 1 Ti at 2.81, 1 F at 2.87, 1 F at 2.88, 1 Ti at 3.28, 1 Ti at 3.29", "size_of_the_adatom's_moment_muB": 0.0}, "saddle of the easiest hop": {"nearest_neighbours_A": "1 F at 2.30, 2 F at 3.23, 1 Ti at 3.47, 2 F at 3.74", "size_of_the_adatom's_moment_muB": 1.31}}, "RPBE": {"lowest site": {"nearest_neighbours_A": "1 F at 2.70", "size_of_the_adatom's_moment_muB": 1.64}}}, "clean_surface": {"work_function_eV": {"r²SCAN+rVV10": 4.28, "rev-vdW-DF2": 4.67, "RPBE": 4.54}, "top_layer's_d_band_centre_from_the_Fermi_level_eV": {"r²SCAN+rVV10": {"Ti": 0.63}}}, "free_atom": {"moment_muB": {"r²SCAN+rVV10": 2.0, "rev-vdW-DF2": 2.0, "RPBE": 2.0}, "has_fractional_occupations_in": ["rev-vdW-DF2"]}, "notes_on_the_results": {"doubts": ["The search in r²SCAN+rVV10 ended with a site or path that DFT hadn't converged and that might change a barrier.", "r²SCAN+rVV10 converged on a lower saddle than the one given, which the search's last paths don't include, so it may have missed a lower route.", "RPBE converged on a lower minimum than the one given, which the search's last paths don't include, so it may have missed a lower site.", "The search met a structure in which the atom has gone beneath the surface, or displaced or reacted with its atoms, and which is 0.35 eV lower in r²SCAN+rVV10, 0.28 eV lower in rev-vdW-DF2 and 0.16 eV lower in RPBE. So any barriers are those of a metastable adatom, and the barrier to that structure, which wasn't calculated, may be lower.", "In r²SCAN+rVV10 and rev-vdW-DF2 a path between sites that is lower than the hop leads down into a rearranged structure, on the corrected potential. It wasn't counted as a hop, so the atom may well sink or react before it hops, and no rates are given.", "The methods give the adatom unlike spins at its lowest site, with 0.2 μB in r²SCAN+rVV10, 0.0 μB in rev-vdW-DF2 and 1.6 μB in RPBE."]}, "run_times": ["r²SCAN+rVV10 relaxation of a clean slab (108 atoms): 615 s on 16 vCPUs (AMD EPYC).", "search for sites and paths on the learned potential PET-MAD-S v1.6.0 (109 atoms): 255 s on 8 vCPUs (AMD EPYC).", "r²SCAN+rVV10 single points that steer the search in the DFT code, 10 runs (109 atoms): 13 to 77 s each on one H100.", "search for sites and paths on the learned potential PET-OMAD-S v1.0.0, corrected to the DFT points so far, 16 runs (109 atoms): 215 to 2,811 s each on 8 vCPUs (AMD EPYC, Intel Xeon).", "r²SCAN+rVV10 points that settle a minimum, and its search for lower states, in the DFT code, 5 runs (109 atoms): 84 to 200 s each on one H100.", "r²SCAN+rVV10 points that settle a saddle, and its search for lower states, in the DFT code, 10 runs (109 atoms): 44 to 727 s each on one H100.", "search for sites between the caps, on the learned potential PET-MAD-S v1.6.0 (109 atoms): 53 s on 16 vCPUs (AMD EPYC).", "search for sites between the caps, on the learned potential PET-OMAD-S v1.0.0 (109 atoms): 62 s on 16 vCPUs (AMD EPYC).", "r²SCAN+rVV10 single point of a clean slab, with the search for lower states, in the DFT code (108 atoms): 613 s on 16 vCPUs (AMD EPYC).", "r²SCAN+rVV10 states of a free atom in the DFT code (1 atoms): 113 s on 8 vCPUs (AMD EPYC).", "rev-vdW-DF2 relaxation of a clean slab, 2 runs (108 atoms): 41 to 285 s each on 16 vCPUs (AMD EPYC).", "rev-vdW-DF2 single point of a clean slab, with the search for lower states, in the DFT code (108 atoms): 246 s on 16 vCPUs (AMD EPYC).", "rev-vdW-DF2 states of a free atom in the DFT code (1 atoms): 86 s on 8 vCPUs (AMD EPYC).", "rev-vdW-DF2 points that settle a minimum, and its search for lower states, in the DFT code, 3 runs (109 atoms): 46 to 61 s each on one H100.", "rev-vdW-DF2 points that settle a saddle, and its search for lower states, in the DFT code, 2 runs (109 atoms): 124 to 257 s each on one H100.", "rev-vdW-DF2 single points that steer the search in the DFT code, 5 runs (109 atoms): 19 to 42 s each on one H100.", "RPBE relaxation of a clean slab, 2 runs (108 atoms): 29 to 284 s each on 16 vCPUs (AMD EPYC).", "RPBE single point of a clean slab, with the search for lower states, in the DFT code (108 atoms): 239 s on 16 vCPUs (AMD EPYC).", "RPBE states of a free atom in the DFT code (1 atoms): 86 s on 8 vCPUs (AMD EPYC).", "RPBE points that settle a minimum, and its search for lower states, in the DFT code, 15 runs (109 atoms): 48 to 287 s each on one H100.", "RPBE points that settle a saddle, and its search for lower states, in the DFT code, 9 runs (109 atoms): 42 to 213 s each on one H100.", "RPBE single points that steer the search in the DFT code, 14 runs (109 atoms): 11 to 31 s each on one H100.", "search for sites and paths on the learned potential PET-OMAD-S v1.0.0, corrected to the DFT points so far, 7 runs (109 atoms): 846 to 5,877 s each on 16 vCPUs (AMD EPYC, Intel Xeon)."]}